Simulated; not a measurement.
{"formula": "SrMgAuGe2", "space_group": "I-4m2", "property": "electric field gradients and quadrupole couplings", "method": {"name": "r²SCAN", "program": "dft", "known_error": "These runs use's own PAW data, which differ from the ground state's."}, "notes": ["The gradients are for atoms at rest. Vzz is the tensor's principal value of largest size. A coupling is the size of eQVzz/h, for the isotope's tabulated quadrupole moment Q (Stone, IAEA, INDC(NDS)-0833, 2021).", "Spin–orbit coupling is left out, which can move the gradients at and beside Au. In our tests it moved some heavy elements' by next to nothing, and Bi's in Bi₂Se₃ by over half."], "caution": "Some of these results are doubtful; see the notes after them.", "values": {"sites": {"Sr": {"Vzz_1e21_V_per_m2": 1.3, "asymmetry": 0.0, "isotope": "87Sr", "quadrupole_coupling_size_MHz": 9.59, "highest_NQR_line_MHz": 1.6}, "Mg": {"Vzz_1e21_V_per_m2": -0.88, "asymmetry": 0.0, "isotope": "25Mg", "quadrupole_coupling_size_MHz": 4.24, "highest_NQR_line_MHz": 1.27}, "Au": {"Vzz_1e21_V_per_m2": -5.63, "asymmetry": 0.0, "Vzz_axis": "along c", "isotope": "197Au", "quadrupole_coupling_size_MHz": 74.5, "highest_NQR_line_MHz": 37.3}, "Ge": {"Vzz_1e21_V_per_m2": -10.2, "asymmetry": 0.17, "isotope": "73Ge", "quadrupole_coupling_size_MHz": 48.4, "highest_NQR_line_MHz": 8.04}}}, "structure": {"cell": {"a": 4.389, "c": 11.261}, "sites": [["Sr", "2a", 0, 0, 0], ["Mg", "2c", 0, 0.5, 0.25], ["Au", "2d", 0, 0.5, 0.75], ["Ge", "4e", 0, 0, 0.3893]], "relaxed_in": "r²SCAN", "starting_structure": "a guess, made by putting other elements into a known structure and scaling its cell"}, "ground_state": {"method": "r²SCAN", "program": "dft", "energy_above_hull_meV_per_atom": 18, "magnetic_order": "none"}, "notes_on_the_results": {"notes": ["At Au, a coarser mesh of k-points changes the gradient by 6%.", "By Löwdin's projections in the DFT code, Au's d orbitals hold 9.65 electrons, and dxy + dx²−y² − (dxz + dyz)/2 − dz² is +0.03, with z along the axis of Vzz. These counts move charge from anions to cations, so they compare only between sites with like neighbours, and to about 0.03 electron. A positive imbalance makes Vzz more positive, but uneven p orbitals, which aren't counted, often outweigh it.", "The gradient at Au is less sure than the known error says. Those of linear gold(I) were 11 to 38% too small, and those of square-planar gold(III) up to 1.9 mm/s off, most of all where the measured one is near zero.", "At Sr, Mg and Ge, a coarser mesh of k-points may change the gradient by up to a quarter, or by 0.04 × 10²¹ V/m² where it is small."]}, "run_times": {"this_property": ["r²SCAN single point with electric field gradients (5 atoms, 4,000 k-points): 87 s on 4 vCPUs (Intel Xeon).", "r²SCAN single point with electric field gradients on a coarser k-mesh as a check (5 atoms, 1,600 k-points): 40 s on 4 vCPUs (Intel Xeon).", "r²SCAN single point (5 atoms, 864 k-points): 22 s on 4 vCPUs (AMD EPYC).", "Together these used 9.9 vCPU-minutes."]}}